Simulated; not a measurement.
{"formula": "FeSe2", "space_group": "Pnnm", "property": "sound speeds, the Debye temperature, and rough estimates of the thermal conductivity", "method": {"name": "Christoffel's equation for sound, starting from the crystal as relaxed in LAK", "program": "VASP 6.6.1", "run_in": "LAK", "by_quantity": ["Debye temperature, longitudinal speed of sound, transverse speed of sound: LAK, from the elastic constants"], "in_general": "The elastic constants, from strained cells in the ground state's own method, give the speeds and the Debye temperature. Cahill's model gives the conductivity of a glass, and Slack's formula a rough one for the crystal, with no scattering calculated and the anharmonicity guessed from Poisson's ratio. In our test on 51 measured crystals, with r²SCAN's elastic constants, Slack's was typically off by a factor of 2.6, either way. The ground state's own program gives the stresses. Our own scripts fit the elastic constants to them, and apply the published formulas.", "caveats": ["The ground state's runs didn't search the filling of the open d or f shell, so a state of lower energy, perhaps with a gap, may have been missed."]}, "structure": {"cell": {"a": 5.206, "b": 6.289, "c": 3.94}, "sites": [["Fe", "2a", 0, 0, 0], ["Se", "4g", 0.1828, 0.3802, 0]], "relaxed_in": "LAK", "starting_structure": "a measured one from the Crystallography Open Database"}, "values": {"longitudinal_sound_speed_of_a_polycrystal_in_km/s": 4.36, "shear_sound_speed_of_a_polycrystal_in_km/s": 2.51, "Debye_mean_of_the_sound_speeds_in_km/s": 2.76, "highest_sound_speed_in_any_direction_in_km/s": 4.98, "lowest_sound_speed_in_any_direction_in_km/s": 2.2, "acoustic_impedance_of_a_polycrystal_in_MRayl": 24.0, "Debye_temperature_from_the_elastic_constants_in_K": 295, "least_lattice_thermal_conductivity_at_300_K_by_Cahill's_model_in_W/(m_K)": 0.63, "lattice_thermal_conductivity_at_300_K_by_Slack's_formula_in_W/(m_K)": null}, "notes_on_the_results": {"notes": ["Sound, from the elastic constants by VASP's LAK: in a polycrystal 4.36 km/s lengthwise and 2.51 in shear, from a bulk modulus of 58.5 GPa, a shear modulus of 34.6 GPa and a density of 5.50 g/cm³. Its acoustic impedance is 24.0 MRayl.", "The three waves' speeds in km/s are 4.98, 2.85 and 2.20 along a; 4.75, 2.85 and 2.28 along b; 3.76, 2.28 and 2.20 along c. Over all directions they range from 2.20 to 4.98.", "Debye temperature: 295 K, from a mean speed of 2.76 km/s, which is over the single crystal's directions and weights the slowest waves most.", "Cahill's model gives 0.63 W/(m K) at 300 K for the conductivity that its lattice would have as a glass, which is roughly the least that it could have.", "In LAK it is a metal, whose electrons carry and scatter heat, so Slack's estimate is left out."]}, "run_times": {"this_calculation": ["The learned potential PET-OMat, finite-difference Hessian to precondition DFT's relaxation, 7 runs (6 atoms): 8 to 11 s each on 4 vCPUs (Intel Xeon), summing to 68 s.", "VASP, LAK relaxation in a fixed cell for the elastic constants, 7 runs (6 atoms, 2,431 k-points, spin-polarised): from 18 min (3 steps) to 1.9 h (4 steps) on 32 vCPUs, summing to 6.8 h.", "Together these used 216 vCPU-hours."]}}